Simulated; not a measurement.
{"material": "Pm-3m LiTl(111) on R-3m Bi₄Se₃(0001)", "family": "joints between two conductors", "design": {"substrate": "Bi4Se3", "film": "LiTl", "fit": 1}, "method": "One abrupt interface between two stoichiometric slabs in vacuum, at 0 K, with the film strained to the substrate. Indices are on the axes of each space group's standard setting. Each crystal was relaxed beforehand in r²SCAN+rVV10 in VASP. The learned potential PET-MAD ranked its faces and endings, and with D3 chose the arrangement, and but for magnetic metals and some other magnets set the film's thinning and inner displacements and each slab's far face, which DFT holds as they are. r²SCAN+rVV10 in our DFT code (PAW, 480 eV, dipole correction) relaxed up to 6 Å on each side of the interface, and the same atoms of each slab alone, for up to three pairs of endings. The values are those of the pair with the highest work of separation less the cost of its two cuts, which is the potential's less what the bare slabs gain in DFT.", "check_against_measurements": {"summary": "The works were compared with published values for 30 pairs. The 6 pairs of solid elements, whose values rest on estimated surface energies, were 0.27 J/m² off (root mean square), but the 24 of a metal on a carbide, nitride or boride, mostly measured as liquid drops and then raised by 28% (the median by which the solid metals' calculated surface energies exceed their liquids' measured surface tensions), were 1.3 J/m² too high on average, and their differences hardly beat predicting none (1.15 against 1.26 J/m²). The work functions of 41 faces, nearly all of elements, were 0.31 eV off, and 0.11 eV too low on average. Works between other compounds, and the distance, are unchecked. About a fifth of the library was added after this comparison: most of its magnets, ordered alloys and semimetals, every crystal of over 24 atoms, and those with Pr, Nd or a noble gas.", "properties": {"work of separation": {"bar": "missed, with an error in a change of 1.18 J/m², against a bar of 0.45 and 1.44 for predicting no change", "least_change_taken_as_resolved": "1.45 J/m²"}, "contact potential": {"bar": "missed, with an error in a change of 0.41 eV, against a bar of 0.30 and 0.82 for predicting no change", "least_change_taken_as_resolved": "0.45 eV"}}}, "warnings": ["Nothing tests how far the two crystals would react in time, or whether this interface could be grown. Other faces, endings or oxygen contents can give very different values."], "caution": "Some of these results are doubtful; see the notes after them.", "substrate": {"formula": "Bi4Se3", "space_group": "R-3m", "lattice_lengths_A": [4.275, 4.275, 40.73], "face": "(0001)", "cells_in_the_ending": 1, "outer_planes_before_relaxing": "Se, Bi at 1.5 Å", "on_the_relaxed_bare_face": "each element's outermost atom lies at a depth of 0.0 Å for Se and 1.5 Å for Bi", "bare_work_function_eV": 5.0}, "film": {"formula": "LiTl", "space_group": "Pm-3m", "lattice_lengths_A": [3.43, 3.43, 3.43], "face": "(111)", "cells_in_the_ending": 1, "outer_planes_before_relaxing": "Li, Tl at 1.0 Å, Li at 2.0 Å, Tl at 3.0 Å", "on_the_relaxed_bare_face": "each element's outermost atom lies at a depth of 0.0 Å for Li and 0.9 Å for Tl", "note": "The lattice lengths are the unstrained crystal's, and the bare levels the strained film's.", "bare_work_function_eV": 3.17}, "fit": "3 cells of LiTl(111) on 4 of Bi₄Se₃(0001), with [11-2] along [1-210], in 63.3 Å² and 64 atoms; the film is strained by +1.8% and +1.8% in the plane and −0.4% along its normal", "values": {"work_of_separation_J_per_m2": 0.77, "shortest_distance_across_A": 2.5, "contact_potential_eV": -1.84}, "standard_errors": {}, "definitions": {"work_of_separation_J_per_m2": "The energy to part the interface into two relaxed slabs, with the film still strained.", "shortest_distance_across_A": "The shortest distance between an atom of the substrate and one of the film.", "contact_potential_eV": "The film's work function less the substrate's, on the bare faces that join."}, "search": ["the learned potential PET-MAD, with D3's dispersion, relaxed 32 placings of 4 pairs of endings, and has a work of separation of 0.80 J/m² for this one", "Bi₄Se₃ ends, before relaxing and in one cell of its face, in Se, Bi at 1.5 Å", "LiTl ends, before relaxing and in one cell of its face, in Li, Tl at 1.0 Å, Li at 2.0 Å, Tl at 3.0 Å"], "other_endings": ["in the same DFT with Bi₄Se₃ ending in Bi, Bi at 1.7 Å, which ranks 0.14 J/m² behind: contact potential −1.27 eV and work of separation 0.63 J/m², with a bare work function of 4.44 eV for Bi₄Se₃ and Li–Bi nearest across (its joined cell's furthest atom, of Li, moved 0.44 Å)", "in the same DFT with LiTl ending in Tl, Li at 1.0 Å, Tl at 2.0 Å, Li at 3.0 Å, which ranks 0.16 J/m² behind: contact potential −1.25 eV and work of separation 0.62 J/m², with a bare work function of 3.75 eV for LiTl and Li–Se nearest across (its joined cell's furthest atom, of Li, moved 1.01 Å; less sure, for a slab that may have changed form)"], "bonding": "shortest distance across 2.50 Å (Li–Se, the film's atom first); contacts within 1.17 times their covalent radii and 0.7 Å of both atoms' shortest: Li–Se 9.5 per nm² at 2.50–2.70 Å", "structure": {"cell_A": [[8.55, 0.0, 0.0], [-4.275, 7.404, 0.0], [0.0, 0.0, 38.4]], "symbols": "Bi Bi Se Bi Se Bi Se Bi Bi Se Bi Se Bi Se Bi Bi Se Bi Se Bi Se Bi Bi Se Bi Se Bi Se Tl Li Tl Li Tl Li Tl Li Tl Li Tl Li Tl Li Tl Li Tl Li Tl Li Tl Li Tl Li Tl Li Tl Li Tl Li Tl Li Tl Li Tl Li", "substrate_atoms": 28, "positions_from_the_learned_potential_A": [[2.14, 1.23, 7.44], [-2.14, 3.7, 9.19], [0.0, 2.47, 11.78], [2.14, 1.23, 13.29], [4.26, 7.39, 15.18], [-0.06, 2.5, 16.97], [2.13, 1.22, 18.49], [0.0, 4.94, 7.44], [0.0, 0.0, 9.19], [-2.14, 6.17, 11.78], [0.0, 4.94, 13.29], [-2.12, 3.69, 15.18], [-2.14, 6.17, 16.95], [-0.01, 4.94, 18.48], [6.41, 1.23, 7.44], [2.14, 3.7, 9.19], [4.28, 2.47, 11.78], [6.41, 1.23, 13.29], [4.28, 0.02, 15.18], [4.28, 2.4, 16.98], [6.38, 1.27, 19.05], [4.28, 4.94, 7.44], [4.28, 0.0, 9.19], [2.14, 6.17, 11.78], [4.27, 4.94, 13.29], [2.14, 3.7, 15.27], [2.2, 6.2, 16.95], [4.29, 4.95, 18.49], [-2.2, 6.19, 30.96], [0.65, 1.26, 30.06], [3.5, 1.26, 29.3], [-2.21, 6.2, 28.04], [0.64, 1.26, 27.23], [3.49, 1.27, 26.2], [-2.21, 6.2, 25.09], [0.66, 1.26, 24.36], [3.49, 1.25, 23.19], [-2.23, 6.19, 22.23], [0.74, 1.27, 21.46], [3.96, 1.21, 20.22], [6.35, 1.26, 30.96], [4.93, 3.72, 30.06], [-0.78, 3.73, 29.3], [6.34, 1.26, 28.04], [4.91, 3.73, 27.23], [-0.78, 3.74, 26.2], [6.32, 1.26, 24.92], [4.89, 3.78, 24.37], [-0.8, 3.72, 23.17], [6.35, 1.25, 21.92], [4.84, 3.79, 21.49], [-1.05, 3.41, 20.2], [2.08, 3.73, 30.96], [0.65, 6.19, 30.06], [3.5, 6.19, 29.3], [2.06, 3.73, 28.04], [0.64, 6.2, 27.23], [3.49, 6.2, 26.2], [2.06, 3.72, 25.1], [0.63, 6.15, 24.37], [3.48, 6.21, 23.17], [2.05, 3.73, 22.24], [0.58, 6.11, 21.49], [3.3, 6.56, 20.2]], "relaxed_positions_A": [[2.14, 1.23, 7.44], [-2.14, 3.7, 9.19], [0.0, 2.47, 11.78], [2.14, 1.23, 13.29], [4.27, 7.4, 15.19], [-0.05, 2.51, 16.93], [2.14, 1.21, 18.47], [0.0, 4.94, 7.44], [0.0, 0.0, 9.19], [-2.14, 6.17, 11.78], [0.0, 4.94, 13.29], [-2.11, 3.68, 15.19], [-2.11, 6.17, 16.94], [0.02, 4.94, 18.47], [6.41, 1.23, 7.44], [2.14, 3.7, 9.19], [4.28, 2.47, 11.78], [6.41, 1.23, 13.29], [4.31, 0.01, 15.19], [4.27, 2.41, 16.98], [6.38, 1.21, 18.98], [4.28, 4.94, 7.44], [4.28, 0.0, 9.19], [2.14, 6.17, 11.78], [4.27, 4.94, 13.29], [2.13, 3.72, 15.29], [2.22, 6.19, 16.92], [4.34, 4.92, 18.49], [-2.19, 6.21, 30.97], [0.66, 1.27, 30.07], [3.5, 1.27, 29.31], [-2.21, 6.21, 28.05], [0.64, 1.28, 27.24], [3.5, 1.28, 26.21], [-2.22, 6.2, 25.03], [0.65, 1.25, 24.35], [3.46, 1.24, 23.18], [-2.2, 6.19, 22.17], [0.72, 1.25, 21.48], [3.96, 1.2, 20.19], [6.36, 1.27, 30.97], [4.93, 3.74, 30.07], [-0.77, 3.74, 29.31], [6.34, 1.28, 28.05], [4.92, 3.75, 27.24], [-0.78, 3.75, 26.21], [6.33, 1.25, 24.83], [4.89, 3.74, 24.37], [-0.81, 3.71, 23.16], [6.37, 1.28, 21.89], [4.84, 3.77, 21.51], [-1.1, 3.38, 20.12], [2.08, 3.74, 30.97], [0.66, 6.21, 30.07], [3.5, 6.21, 29.31], [2.07, 3.75, 28.05], [0.64, 6.21, 27.24], [3.5, 6.22, 26.21], [2.07, 3.72, 25.03], [0.59, 6.11, 24.37], [3.49, 6.16, 23.18], [2.05, 3.72, 22.17], [0.64, 6.14, 21.53], [3.36, 6.54, 20.17]], "largest_force_eV_per_A": 0.015}, "notes_on_the_results": {"warnings": ["Bi₄Se₃ has few states at its Fermi level, which its faces, strain or doping can therefore move, and it's calculated without spin–orbit coupling."]}, "run_times": ["structure search with the learned potential PET-MAD and D3 (64 atoms): 157 s on 16 vCPUs (AMD EPYC).", "r²SCAN+rVV10 relaxation of a slab in our DFT code, 7 runs (28 to 64 atoms): 13 to 257 s each on 16 vCPUs (AMD EPYC, Intel Xeon).", "r²SCAN+rVV10 single point of a slab in our DFT code, 3 runs (64 atoms): 109 to 117 s each on 60 vCPUs (AMD EPYC, Intel Xeon).", "r²SCAN+rVV10 single point of a slab in our DFT code, 4 runs (28 to 36 atoms): 52 to 176 s each on 16 vCPUs (Intel Xeon)."]}